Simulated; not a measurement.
{"step": "cyclo[C(CH2CH3)(SiCl)CHCHCHCH]* → cyclo[C(CH2CH3)(Si)CHCHCHCH]* + Cl*", "face": "NiSi(010)", "about": "Part of a network of reactions for the thermal atomic layer deposition of NiSi on itself. The slab was cut from the crystal at rev-vdW-DF2's lattice (a = 5.156, b = 3.364, c = 5.600 Å), and is 6.7 Å thick, with its lowest 40% of atoms held and Ni and Si outermost. In rev-vdW-DF2 its surface energy is 16% above that of the lowest face that was tried, (111), at chemical potentials midway between those of the film's equilibria with its two neighbouring solids. In rev-vdW-DF2's tests of this slab with Cl, CO and an adatom, a finer k-mesh than the energies' moved an energy of adsorption by up to 0.01 eV (0.9%), a wider cell (where the site was the same) by 0.05 eV (3.9%), and more held layers by 0.03 eV (2.3%), where the percentages are of those energies' mean size. Large adsorbates in the wide cell also shift the top atoms sideways, by up to 0.5 Å, which those tests don't cover. ", "method": "Plane-wave PAW DFT in our DFT code. rev-vdW-DF2 made the structures and vibrations, from starts that learned potentials proposed, and r²SCAN+rVV10, optB88-vdW and RPBE are single points on those structures. optB88-vdW is close kin to rev-vdW-DF2, so their agreement shows little, and RPBE has no dispersion, so it binds large fragments too weakly. A star marks what is adsorbed. Each fragment is alone in its cell on a clean face, where a film that grows is crowded and rough. Energies are electronic, with no zero-point energy unless they say so. The slab is Ni40Si40, with its lowest 32 atoms held, in a cell of 1.16 nm² by 25 Å, with a dipole correction. Its k-mesh is 2×2 shifted for structures and 3×3 shifted for energies, which are extrapolated from a Gaussian smearing of 0.2 eV. Each energy had a search for lower electronic states. rev-vdW-DF2's also tested for a magnet, and the other methods have spin only where it found one. Wavenumbers are with the slab held still, so by the reduced mass the stretch of a bond to one of its atoms is too low, by up to about half where that atom is much the lighter. Reactants and products are each at their lowest found, and apart, from runs that aren't among those timed here. Atoms count as bonded within 1.22 times the sum of their covalent radii plus 0.1 Å, and hollows of different stacking aren't told apart.", "search": "The learned potential PET-MAD began 18 scans and 40 guesses with the bonds half made, and refined the lowest, which it also tried at 24 other places. Another learned potential climbed from 32 copies of the lowest tops. DFT tried 2 of the lowest paths, and a lower one may exist. Moves between sites and conformers are taken to be faster than the step. One calculator jumped between all these structures, which is the likely cause of any warning on its trajectory's energy.", "known_errors": ["Against 15 barriers of small molecules on Ru, Rh, Ir and NiAl, derived from measurements (three are those of functionals that match molecular beams, one of them RPBE), the mean absolute error was 0.41 eV (46% of the mean size) in rev-vdW-DF2, 0.50 (55%) in r²SCAN+rVV10, 0.35 (39%) in optB88-vdW and 0.16 (18%) in RPBE. On average rev-vdW-DF2 put the 7 from the gas 0.56 eV (77%) too low, the 5 splittings on the surface 0.29 eV (31%) too low and the 3 recombinations 0.28 eV (22%) too high. In rev-vdW-DF2, 29 differences between them of over 0.2 eV (0.87 on average) were 58% off, and 86% had the right sign. So rev-vdW-DF2 missed our pass mark (0.2 eV and 25%, with differences under 50% off and 85% right in sign). RPBE met it. Trends between faces are barely tested. No measured case had a halogen, a precursor or a large ligand, or was on Mo or a silicide.", "A random 162 steps were searched again on PET-MAD alone, about three times as hard and from another seed. In rev-vdW-DF2 its top was over 0.1 eV lower (about 14% of a typical barrier) in 24, and that much higher in 11. Only 10 of the lower ones were converged saddles that lead to the products, and those were at most 0.5 eV lower.", "As a test of the program alone, VASP made r²SCAN+rVV10 single points on the same structures for 1099 steps of smaller fragments without spin. Its barriers differed from our DFT code's by a mean 0.004 eV (0.6% of their mean size), and by at most 0.03."], "outcome": "The top is a saddle that was converged on DFT's forces, with a negative curvature along its mode. DFT relaxations from its two sides gave the structures before and after it. Those could stop at 0.05 eV/Å, so either may be a shelf and no true minimum.", "top_above_the_reactants_eV": {"rev-vdW-DF2": 0.29, "r²SCAN+rVV10": 0.32, "optB88-vdW": 0.33, "RPBE": 0.36, "range": "0.07 eV, 22% of their mean size (0.04 eV without RPBE)"}, "reaction_energy_eV": {"rev-vdW-DF2": -0.03, "r²SCAN+rVV10": -0.1, "optB88-vdW": 0.04, "RPBE": 0.03, "range": "0.14 eV, of values near zero (0.14 eV without RPBE)", "signs": "differ"}, "rates": {"about": "By transition-state theory, at kT/h over the highest in free energy of the top and the two sides, with no tunnelling, diffusion or count of equivalent paths. Where two fragments meet, a constant is per site, and is to be multiplied by both coverages. The adsorbate's atoms vibrate harmonically on a rigid slab, with imaginary modes and those under 50 cm⁻¹ raised to that, which understates the entropy of what is loosely bound.", "°C": [200, 300, 400], "forward": {"rev-vdW-DF2_zero_point_change_to_the_top_eV": -0.03, "rev-vdW-DF2_prefactor_over_the_top_at_300_°C_per_s": "4.0e+12", "log10_rate_constant_per_s": {"rev-vdW-DF2": [9.8, 10.3, 10.7], "r²SCAN+rVV10": [9.5, 10.1, 10.5], "optB88-vdW": [9.4, 10.0, 10.4], "RPBE": [9.1, 9.7, 10.2], "range": [0.7, 0.6, 0.5], "range_without_RPBE": [0.4, 0.3, 0.3]}}, "backward": {"rev-vdW-DF2_zero_point_change_to_the_top_eV": -0.01, "rev-vdW-DF2_prefactor_over_the_top_at_300_°C_per_s": "2.3e+12", "log10_rate_constant_per_s": {"rev-vdW-DF2": [9.1, 9.7, 10.1], "r²SCAN+rVV10": [7.9, 8.7, 9.3], "optB88-vdW": [9.4, 9.9, 10.3], "RPBE": [8.9, 9.5, 10.0], "range": [1.5, 1.2, 1.0], "range_without_RPBE": [1.5, 1.2, 1.0]}}}, "in_rev-vdW-DF2": {"apart": {"cyclo[C(CH2CH3)(SiCl)CHCHCHCH]*": "Si to 1 Ni and 2 Si; C to 1 Ni; C to 1 Si (×2)", "cyclo[C(CH2CH3)(Si)CHCHCHCH]*": "Si to 2 Ni and 2 Si; C to 1 Si (×2); C to 1 Ni (×2)", "Cl*": "Cl to 1 Si"}, "along_the_path": {"before": {"eV_against_the_top_on_the_structures_mesh": -0.3, "parting_Si9–Cl10_Å": 2.13, "bonded": "Si to 1 Ni and 2 Si; C to 1 Ni; C to 1 Si (×2)"}, "top": {"eV_against_the_top_on_the_structures_mesh": 0.0, "parting_Si9–Cl10_Å": 2.49, "bonded": "Si to 1 Ni and 2 Si; Cl to 1 Si; C to 1 Ni; C to 1 Si (×2)"}, "after": {"eV_against_the_top_on_the_structures_mesh": -0.28, "parting_Si9–Cl10_Å": 3.46, "bonded": "Si to 2 Ni and 2 Si; Cl to 1 Si; C to 1 Ni; C to 1 Si (×2)"}}, "at_the_top": {"bonds_to_the_slab_Å": {"Si9–Ni(s)": [2.28], "Si9–Si(s)": [2.3, 2.63], "Cl10–Si(s)": [2.42], "C13–Ni(s)": [2.2], "C15–Si(s)": [1.95], "C17–Si(s)": [1.93]}, "own_bonds_Å": {"C1–C5": 1.53, "C5–C8": 1.55, "C8–Si9": 2.0, "Si9–Cl10": 2.49, "C8–C11": 1.51, "C11–C13": 1.38, "C13–C15": 1.51, "C8–C17": 1.56, "C15–C17": 1.55}, "bader_charge_e": -1.38, "bader_charges_e": {"C1": 0.02, "C5": 0.05, "C8": -0.52, "Si9": 0.95, "Cl10": -0.64, "C11": -0.08, "C13": -0.13, "C15": -0.56, "C17": -0.6}, "work_function_eV": {"clean": 5.01, "with_it": 4.26}, "d_band_centre_of_the_bonded_atoms_when_clean_eV": -1.77, "largest_move_of_a_slab_atom_Å": 0.33, "wavenumbers_cm-1": "102i 58 95 105 128 136 163 174 205 251 263 322 334 357 386 426 456 571 642 697 718 753 783 827 862 885 909 967 974 986 1027 1039 1069 1085 1114 1164 1201 1256 1288 1298 1369 1424 1440 1448 1449 2900 2935 2941 2950 2969 2996 3013 3059 3086", "structure_Å": "C1 0.00 0.00 4.20; H2 -0.30 0.95 3.73; H3 -0.69 -0.78 3.84; H4 -0.16 0.11 5.29; C5 1.46 -0.34 3.91; H6 1.75 -1.25 4.47; H7 2.11 0.47 4.28; C8 1.77 -0.58 2.41; Si9 1.06 0.89 1.27; Cl10 1.09 3.21 2.19; C11 3.24 -0.92 2.29; H12 4.02 -0.21 2.58; C13 3.45 -2.27 2.15; H14 4.37 -2.79 2.44; C15 2.16 -3.00 1.85; H16 1.93 -3.82 2.55; C17 1.11 -1.87 1.83; H18 0.20 -2.15 2.40; Si(s) 2.82 1.51 -0.09; Si(s) 0.43 -1.37 0.09; Ni(s) -0.82 0.55 0.03; Si(s) 0.54 4.01 -0.02; Ni(s) 4.25 -1.83 0.15; Si(s) 2.67 -3.59 0.06"}}, "run_times": ["a search for a fragment's poses with the learned potential PET-MAD (98 atoms): 1,211 s on 16 vCPUs (Intel Xeon).", "a search for a step's saddles with the learned potential PET-MAD (98 atoms): 1,032 s on 16 vCPUs (Intel Xeon).", "rev-vdW-DF2 search for a saddle and its ends in our DFT code, with the learned potential PET-MAD choosing the steps (98 atoms): 735 s on 16 vCPUs (AMD EPYC).", "rev-vdW-DF2 relaxation of a slab in our DFT code (80 atoms): 40 s on 16 vCPUs (Intel Xeon).", "rev-vdW-DF2 single point on a slab in our DFT code, with a search for lower electronic states, 3 runs (80 to 98 atoms): 38 to 545 s each on 16 vCPUs (AMD EPYC, Intel Xeon).", "r²SCAN+rVV10 single point on a slab in our DFT code, with a search for lower electronic states, 2 runs (80 to 98 atoms): 337 to 477 s each on 16 vCPUs (Intel Xeon).", "optB88-vdW single point on a slab in our DFT code, with a search for lower electronic states, 2 runs (80 to 98 atoms): 35 to 452 s each on 16 vCPUs (AMD EPYC, Intel Xeon).", "RPBE single point on a slab in our DFT code, with a search for lower electronic states, 2 runs (80 to 98 atoms): 28 to 53 s each on 16 vCPUs (AMD EPYC).", "searches for saddles and their ends with a learned potential, and not DFT (98 atoms): 7 s on one shared H100.", "rev-vdW-DF2 force constants of an adsorbate by finite differences in our DFT code, 3 runs (98 atoms): 575 to 1,130 s each on 16 vCPUs (AMD EPYC, Intel Xeon)."]}